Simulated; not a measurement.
{"formula": "TiO2", "space_group": "I4_1/amd", "property": "point defect", "of": {"defect": "C on O's site"}, "method": {"name": "r²SCAN supercell at one k-point, searched from several starting structures in PBEsol, relaxed in VASP, given its energies by single points in our DFT code, corrected for its size, and set against HSE06's band edges, with VASP's changes of energy in a larger supercell of 144 atoms", "program": "VASP 6.6.1 for the supercells' structures, with our DFT code for their energies, our DFT code for the band edges and the permittivity, and pydefect 0.10.1 for the correction", "known_error": "Twenty-four acceptors' levels were 0.26 eV from measured ones on average, and mostly too deep; formation energies were 0.5 eV off for Schottky and Frenkel pairs, nearly all in halides, and a like calculation of neutral oxygen vacancies was 0.8 eV off; those tests had no larger supercell, with which 21 acceptors' error fell from 0.22 to 0.16 eV. All those tests but the oxygen vacancies' had VASP's energies for the supercells, and not our DFT code's. The cells weren't relaxed again in our DFT code, which would usually change the energies only slightly. A capture's relaxation and emission peak are more sensitive to that."}, "notes": ["Charges from +4 to −2 were calculated, in a supercell of 72 atoms whose images lie 9.6 Å apart. There, at one mean-value k-point, away from Γ, VASP relaxed 24 defect structures with PBEsol, and then, with r²SCAN, the best at each charge that the defect held. A relaxation stops, often at its first step in the second functional, once it is predicted to gain under 4 meV more in the first or 8 meV in the second, and that gain is counted. One that runs out of steps may have up to 50 meV left. The size correction (after Kumagai and Oba) uses a static permittivity of 27 to 57 by axis.", "No charge more positive than +4 was calculated, though it may reach one, so a level may be missing, and the formation energy too high. Only the nearest neighbours are listed, so longer bonds may be left out. In such a compound of Ti, HSE06's gap may be too wide as well as too narrow, and the levels' depths err with it. The edges' error also passes into the formation energies of charged states, and of those with a shallow or localised carrier.", "The remaining notes are on the crystal's structure and ground state.", "The gap in r²SCAN is typically 20 to 30% too narrow, by our tests."], "caution": "Some of these results are doubtful; see the notes after them.", "values": {"host_band_gap_eV": 3.64, "stable_charges": [4, -2], "further_charges_may_be_stable": true, "transition_levels": [{"charges": "+4/-2", "above_valence_band_eV": 3.1, "below_conduction_band_eV": 0.54}], "formation_energy_with_fermi_level_at_valence_band_top_eV": {"+4": -8.79, "+2": -1.97, "+1": 0.98, "0": 4.13, "-1": 7.18, "-2": 9.79}, "formation_energy_with_fermi_level_in_mid_gap_eV": null, "growth_for_these_energies": {"favours_the_defect": "most", "chemical_potentials_from_elements_at_0_K_eV": {"C": 0.0, "O": -3.95}, "in_equilibrium_with": ["elemental C", "solid Ti₆C₃O₄ from our own calculations"]}, "capture_of_a_carrier": {"charge_before": -2, "captures": "hole", "zero_phonon_line_eV": 2.61, "relaxation_energy_eV": 0.72, "mean_phonon_energy_meV": 75, "huang_rhys_factor": null, "classical_barrier_to_nonradiative_capture_eV": null, "emission_peak_if_radiative_eV": 1.89, "emission_width_at_300_K_eV": 0.58}}, "structure": {"origin_choice": 2, "cell": {"a": 3.778, "c": 9.583}, "sites": [["Ti", "4a", 0, 0.75, 0.125], ["O", "8e", 0, 0.25, 0.0823]], "relaxed_in": "r²SCAN", "starting_structure": "a measured one from the Crystallography Open Database"}, "ground_state": {"method": "r²SCAN", "program": "our DFT code", "energy_above_hull_meV_per_atom": 0, "magnetic_order": "none"}, "notes_on_the_results": {"notes": ["Aligned by the mean electrostatic potential, HSE06's valence-band top lies 0.63 eV below r²SCAN's, and its conduction-band bottom 0.49 eV above r²SCAN's, whose gap is 2.51 eV with the supercell's settings. Unless it is said below, a deep level stays put while those edges move, so its depth changes by that edge's shift.", "The formation energies and levels are from single points in our DFT code with r²SCAN, at the same k-point, on the structures that VASP relaxed: the perfect cell's and the defect's at charges of +4, +3, +2, +1, 0, −1 and −2, and also as the trapped electron distorts it. The elements' energies are our DFT code's too, as the chemical potentials are. The structures, the spins, the orbitals that decide which states count, the changes in the larger supercell and the relaxation that follows a capture are VASP's. So are r²SCAN's own gap and band edges above, and the energy by which the perfect crystal traps a carrier, which therefore compares only roughly with the energies here.", "With r²SCAN, VASP also relaxed the states that are stable or nearly so in a larger supercell, of 144 atoms whose images lie 12.2 Å apart, and corrected them likewise. That changed their energies by +0.28 eV at +4, +0.22 eV at +3, +0.22 eV at +3 with the electron trapped, +0.13 eV at +2, +0.05 eV at +1, +0.08 eV at 0, +0.03 eV at −1 and +0.06 eV at −2. The results include those changes, while the structures, the relaxation that follows a capture and any other state's energy are the first cell's. Counting from the valence-band top, the first cell alone gave (+4/−2) at 3.13 eV. A still larger cell might move the formation energy by up to as much again, either way.", "The level (+4/−2) takes more than one electron at once (negative U), and there the charge +3 lies 0.28 eV higher with its electron self-trapped (and its self-interaction taken out), +2 lies 0.63 eV higher, +1 lies 0.48 eV higher, 0 lies 0.54 eV higher and −1 lies 0.49 eV higher.", "At a charge of −2, it has 3 Ti at 1.89 to 1.92 Å, where O had 3 Ti at 1.93 to 1.99 Å. At a charge of +4, it has 2 O at 1.29 Å, where O had 3 Ti at 1.93 to 1.99 Å, and lies 1.3 Å off the site, and 2 O atoms have moved 0.8 Å towards the defect's site.", "At a charge of 0 it or the atoms near it can rearrange, but the best such structure that was found misses being stable by 0.54 eV where it comes nearest: it has 1 O at 1.39 Å and 2 Ti at 1.95 to 2.05 Å, where O had 3 Ti at 1.93 to 1.99 Å, and lies 0.9 Å off the site, and one O atom has moved 0.7 Å towards the defect's site.", "At a charge of −2 the defect can capture a hole from the valence-band top, which frees 2.61 eV. The atoms then move, by 1.3 amu^½ Å in mass-weighted distance, and give 0.72 eV to phonons, so the emission peaks at 1.89 eV. Of that relaxation, 0.27 eV is the correction for the cell's size, mostly for the ions' polarisation beyond it. The motion and its forces are only those within the cell. By the forces that set off that motion, the phonons' mean energy is 75 meV. That makes the band 0.55 eV wide at half its height in the cold, and 0.58 eV at 300 K. The classical barrier to capture and the Huang–Rhys factor are too sensitive to the small forces that were left on the initial structure to be given. Any error in HSE06's gap passes into these energies. This capture is at the level (−1/−2), 2.61 eV above the valence-band top and 1.03 eV below the conduction-band bottom. That isn't among the levels above, since the state at a charge of −1 misses being stable by 0.49 eV where it comes nearest. In that state, with one unpaired electron and 51% of the atoms' spin on one C, it has 3 Ti at 1.96 to 2.02 Å, where O had 3 Ti at 1.93 to 1.99 Å. Stiff modes rule the phonons' mean energy, so a Huang–Rhys factor made from it would be a lower bound. The hole is taken from its band's edge, though by this method it first traps itself in this crystal, by 0.35 eV, which would lower the zero-phonon line by as much. In our tests in GaN, this method's emission peaks were 0.15 to 0.9 eV too low.", "These numbers aren't settled, and are only for information. In mid-gap the formation energy came out at −1.51 eV.", "With the Fermi level at the valence-band top, the formation energy is −5.41 eV at a charge of +3. By these runs that charge is never stable.", "O₂ is taken as no richer than at 1000 K and 1 bar, and all else is at 0 K. With the Fermi level less than 2.20 eV above the valence-band top its energy is below zero, so it would form until it had pushed the Fermi level back."]}, "run_times": {"this_property": ["Our DFT code, r²SCAN single point, 10 runs: from 3 s (6 atoms, 147 k-points) to 33 s (72 atoms, 1 k-point, spin-polarised, charged cell) on 4 vCPUs, summing to 3.1 min.", "Our DFT code, HSE06 single point with band energies (6 atoms, 147 k-points, bands at 5 k-points): 23 s on 16 vCPUs (AMD EPYC).", "Our DFT code, r²SCAN single point with band energies, 2 runs (6 atoms, 243 k-points): 7 s (bands at 4 k-points) and 7 s (bands at 22 k-points) on 4 vCPUs.", "Our DFT code, r²SCAN DFPT Γ-point phonons, permittivity and Born charges with their ground state (6 atoms, 200 k-points, further k-points of its own for the field's response): 23 s on 4 vCPUs (Intel Xeon).", "pydefect, finite-size charge corrections, 43 runs: 2 to 6 s each on 4 vCPUs, summing to 2.0 min.", "Its runs, timed or not, include those on the perfect crystal, and any on an element, but not those behind its hull of competing phases."]}}